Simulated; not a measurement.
{"formula": "CoIrPd", "space_group": "Pmmn", "property": "plasma frequency and Fermi velocity", "method": {"name": "r²SCAN", "program": "The DFT code and BoltzTraP2 26.3.1", "known_error": "In our tests on 28 metals, its plasma frequencies missed the measured ones by 13% in the median and were mostly too high, most of all in the magnets Fe and FeSn, at 1.7 and 2.6 times the measured."}, "notes": ["BoltzTraP2 interpolated the bands from 416 irreducible k-points. The sums over the Fermi surface are at 300 K, without spin–orbit coupling. The plasma frequency is Drude's, unscreened. All electrons are taken to have one mean free path λ, which isn't calculated. Correlations that make electrons heavier are left out.", "These are the figures of the magnetic order that is given, and can change much with that order.", "The remaining notes are on the crystal's structure and ground state.", "r²SCAN puts the magnetic metals Cr, Fe and Co too low in energy beside many of their compounds, so one that has been made can seem unstable, most of all where that element is among its competing phases.", "r²SCAN can give a metal moments that are too large, or that the real one lacks, and can choose the wrong order."], "structure": {"origin_choice": 2, "cell": {"a": 2.681, "b": 3.739, "c": 8.082}, "sites": [["Co", "2a", 0.25, 0.25, 0.2436], ["Ir", "2a", 0.25, 0.25, 0.9204], ["Pd", "2a", 0.25, 0.25, 0.5907]], "relaxed_in": "r²SCAN", "starting_structure": "a calculated one from the Alexandria database"}, "values": {"plasma_frequency_eV": 4.91, "rms_fermi_velocity_1e5_m_per_s": 3.77, "resistivity_times_mean_free_path_1e-16_ohm_m2": 8.65, "lowest_plasma_frequency_eV": 4.16, "highest_plasma_frequency_eV": 5.99, "resistivity_times_mean_free_path_along_best_axis_1e-16_ohm_m2": 5.67, "resistivity_times_mean_free_path_along_worst_axis_1e-16_ohm_m2": 11.8, "spin_polarisation_of_current_percent": 10}, "ground_state": {"method": "r²SCAN", "program": "dft", "energy_above_hull_meV_per_atom": 85, "magnetic_order": "ferromagnetic"}, "notes_on_the_results": {"notes": ["The plasma frequency is 5.99 eV along a, 4.36 along c and 4.16 along b, with a root mean square of 4.91.", "The resistivity times λ is 5.67 × 10⁻¹⁶ Ω m² along a, 11.7 along c and 11.8 along b, with a harmonic mean of 8.65.", "The mean plasma frequency is 3.64 eV for the majority spin and 3.29 eV for the minority spin, which add in squares. In these sums the two spins have 0.34 and 0.53 states per eV and atom, with root-mean-square velocities of 4.48 and 3.24 × 10⁵ m/s. With one relaxation time, the current's spin polarisation is 10%, in favour of the majority spin."]}, "run_times": {"this_property": ["r²SCAN single point with band energies, 3 runs (6 atoms, 1,008 k-points, spin-polarised): from 17 s (bands at 416 k-points) to 30 s (bands at 320 k-points) on 16 vCPUs (AMD EPYC), summing to 67 s.", "BoltzTraP2, band interpolation and Boltzmann transport, 2 runs (6 atoms): 10 s (20 bands, 165 irreducible k-points) and 12 s (21 bands, 416 irreducible k-points) on 4 vCPUs (AMD EPYC).", "Together these used 19 vCPU-minutes."]}}